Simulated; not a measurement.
{"series": "XPS lines: interstitial H in a stack of SiO₂ on strained Si₀.₅Ge₀.₅(001), by its depth at interface 1, strained Si₀.₅Ge₀.₅(001) under SiO₂", "what_changes": "its depth. The atom with the hole differs too, as each member says", "about": "These values are gathered from the members' own records, and the series may have further members that aren't given here. A pair of members is compared in the methods that have both. The methods disagree on it if two put it in opposite orders, each by more than any stated margin, and it's otherwise too close to tell if one is within that margin. Signs are counted likewise. A percentage is null where the mean size is within the margin. Agreement between methods doesn't show that they're right.", "quantities": [{"quantity": "the change that the defect makes in an atom's Si 2p binding energy, in eV, with the defect in charge +1", "methods_and_checks": ["XPS binding energies by ΔSCF in VASP 6.6.1, with plane waves to 420 eV and PAW potentials, in the screened hybrid HSE06, the meta-GGA r²SCAN and the GGA PBEsol, each self-consistent. A binding energy is the total energy with one core electron taken from one atom, less the ground state's, with the atoms held. The valence electrons relax about the hole. The hole is spherical and has no spin, and the other core electrons are frozen, so there are no multiplets, spin–orbit splittings, satellites or widths. The structures were relaxed beforehand in our DFT code's HSE06. The runs have the one k-point (¼, ¼, ¼). The electron leaves the cell, and the hole's periodic images are removed by this study's own solution of Komsa and Pasquarello's model, with the layers' calculated optical permittivities. That leaves a lone hole at its nearest interface, with the thick layer on each side going on for ever, and with any layer of under 8.5 Å between them as it is. No layer has free carriers. The defect has the lowest form that a search found near its site, from starts that were built by rule or proposed by learned potentials. It's named as it was built, and its bonds show what it became. Only a few of the added and near atoms have a hole. Most near ones were picked for a bond to an added atom or for the largest change of their potential in our DFT code, so they aren't typical. Each charge has the spin that a search for lower electronic states found in our DFT code, and keeps it with the hole. Of the charges that stayed at the defect, those given are up to three that HSE06 has lowest as the Fermi level crosses the gap of Si₀.₅Ge₀.₅, with the one at its top, and the neutral one of a bare O vacancy. None under −4 was tried, and those over +4 only for some impurities and added protons. The defect's own images are removed by that model too, with static permittivities, and its cell is lined up with the clean stack at the far atoms. Each binding energy is calculated as a difference from the same line in a gas, and put on an absolute scale by the measured Si 2p at 107.3 eV in SiH₄ (as given in Ozaki, arXiv:1607.05544, 2016). A shift uses no measured value. The valence edge of Si₀.₅Ge₀.₅ is its bulk's, at the layer's middle in the clean stack, in each functional's own bands, and a crystal's includes spin–orbit coupling. Its distance from this cell's last filled level is our DFT code's, with r²SCAN's for PBEsol. A measurement from the Fermi level is higher by that level's height over the edge. Against measurements, this study's HSE06 values (r²SCAN's at metals) were off on average by 0.32 eV (28.4%) in 55 shifts of atoms at interfaces or defects (with the right sign in 50 of the 51 of 0.3 eV or more), 0.33 eV (12.1%) in 16 shifts between layers (with the right sign in 16 of the 16 of 0.3 eV or more) and 0.42 eV (42% of a typical shift of 1 eV) in 38 lines counted from another element's or from a metal's Fermi level. Our marks are 25% with nine right signs in ten for each of the first two groups, and 0.5 eV for the third. By those, the first misses. Without GeO₂'s values, whose miss led us to change Ge's PAW file, the first group was 0.29 eV (26.6%) off, and the first misses. 49 more measured values have no calculated one. A measured peak's assignment to a bonding is itself often inferred, and some were measured on another shell, as Ga's and Ge's 3d. Of the shifts in the first two groups, Si's 36 were 0.20 eV (10.8%) off. As a test of the frozen core, HSE06's shifts between gas molecules were set against all-electron ΔSCF in PySCF: Si 2p was, on average over 5 shifts, 0.26 eV (12%) too large. Each value is one atom's, in one small model, and atoms of one bonding differ by a few tenths of an eV in a glass. The core is frozen but for the hole."], "members": [{"member": "interstitial H, 8.3 Å into the Si₀.₅Ge₀.₅ from interface 1: Si55, bonded to the added H, with bonds to two Si, one Ge and one H", "HSE06": 0.87}, {"member": "interstitial H, 0.4 Å into the amorphous SiO₂ from interface 1: Si97, bonded to the added H, with bonds to two O, one H and one Si", "note": "With the defect in charge +1, 4 bonds beyond the defect's own atoms have formed or broken, so the changes include a rearrangement of the stack.", "HSE06": 0.63, "r²SCAN": 0.57}, {"member": "interstitial H, 4.8 Å into the amorphous SiO₂ from interface 1: Si135, 4.8 Å from the defect's centre, with bonds to four O", "HSE06": 0.69, "r²SCAN": 0.68, "PBEsol": 0.62}], "agreement": {"margin": 0.1, "all methods": {"on_each_member's_sign": {"agree": 2, "disagree": 0}, "on_each_pair's_order": {"agree": 0, "disagree": 0, "too_close_to_tell": 1}}, "r²SCAN against HSE06": {"on_each_member's_sign": {"agree": 2, "disagree": 0}, "on_each_pair's_order": {"agree": 0, "disagree": 0, "too_close_to_tell": 1}, "mean_difference": -0.035, "mean_absolute_difference_as_percent_of_the_mean_size": 5.3, "mean_absolute_difference_in_changes_between_members_as_percent_of_their_mean_size": null}}}, {"quantity": "the change that the defect makes in an atom's Si 2p binding energy, in eV, with the defect in charge −1", "methods_and_checks": ["XPS binding energies by ΔSCF in VASP 6.6.1, with plane waves to 420 eV and PAW potentials, in the screened hybrid HSE06, the meta-GGA r²SCAN and the GGA PBEsol, each self-consistent. A binding energy is the total energy with one core electron taken from one atom, less the ground state's, with the atoms held. The valence electrons relax about the hole. The hole is spherical and has no spin, and the other core electrons are frozen, so there are no multiplets, spin–orbit splittings, satellites or widths. The structures were relaxed beforehand in our DFT code's HSE06. The runs have the one k-point (¼, ¼, ¼). The electron leaves the cell, and the hole's periodic images are removed by this study's own solution of Komsa and Pasquarello's model, with the layers' calculated optical permittivities. That leaves a lone hole at its nearest interface, with the thick layer on each side going on for ever, and with any layer of under 8.5 Å between them as it is. No layer has free carriers. The defect has the lowest form that a search found near its site, from starts that were built by rule or proposed by learned potentials. It's named as it was built, and its bonds show what it became. Only a few of the added and near atoms have a hole. Most near ones were picked for a bond to an added atom or for the largest change of their potential in our DFT code, so they aren't typical. Each charge has the spin that a search for lower electronic states found in our DFT code, and keeps it with the hole. Of the charges that stayed at the defect, those given are up to three that HSE06 has lowest as the Fermi level crosses the gap of Si₀.₅Ge₀.₅, with the one at its top, and the neutral one of a bare O vacancy. None under −4 was tried, and those over +4 only for some impurities and added protons. The defect's own images are removed by that model too, with static permittivities, and its cell is lined up with the clean stack at the far atoms. Each binding energy is calculated as a difference from the same line in a gas, and put on an absolute scale by the measured Si 2p at 107.3 eV in SiH₄ (as given in Ozaki, arXiv:1607.05544, 2016). A shift uses no measured value. The valence edge of Si₀.₅Ge₀.₅ is its bulk's, at the layer's middle in the clean stack, in each functional's own bands, and a crystal's includes spin–orbit coupling. Its distance from this cell's last filled level is our DFT code's, with r²SCAN's for PBEsol. A measurement from the Fermi level is higher by that level's height over the edge. Against measurements, this study's HSE06 values (r²SCAN's at metals) were off on average by 0.32 eV (28.4%) in 55 shifts of atoms at interfaces or defects (with the right sign in 50 of the 51 of 0.3 eV or more), 0.33 eV (12.1%) in 16 shifts between layers (with the right sign in 16 of the 16 of 0.3 eV or more) and 0.42 eV (42% of a typical shift of 1 eV) in 38 lines counted from another element's or from a metal's Fermi level. Our marks are 25% with nine right signs in ten for each of the first two groups, and 0.5 eV for the third. By those, the first misses. Without GeO₂'s values, whose miss led us to change Ge's PAW file, the first group was 0.29 eV (26.6%) off, and the first misses. 49 more measured values have no calculated one. A measured peak's assignment to a bonding is itself often inferred, and some were measured on another shell, as Ga's and Ge's 3d. Of the shifts in the first two groups, Si's 36 were 0.20 eV (10.8%) off. As a test of the frozen core, HSE06's shifts between gas molecules were set against all-electron ΔSCF in PySCF: Si 2p was, on average over 5 shifts, 0.26 eV (12%) too large. Each value is one atom's, in one small model, and atoms of one bonding differ by a few tenths of an eV in a glass. The core is frozen but for the hole."], "members": [{"member": "interstitial H, 7.9 Å into the Si₀.₅Ge₀.₅ from interface 1: Si55, bonded to the added H, with bonds to two Ge, two Si and one H", "HSE06": -0.46, "r²SCAN": -0.46, "PBEsol": -0.42}, {"member": "interstitial H, 3.3 Å into the Si₀.₅Ge₀.₅ from interface 1: Si104, 2.5 Å from the defect's centre, with bonds to two O and two Si", "HSE06": -0.72, "r²SCAN": -0.69, "PBEsol": -0.59}, {"member": "interstitial H, 3.3 Å into the Si₀.₅Ge₀.₅ from interface 1: Si89, bonded to the added H, with bonds to two Si, one Ge, one H and one O", "HSE06": -1.0, "r²SCAN": -0.98, "PBEsol": -0.88}, {"member": "interstitial H, 1.0 Å into the amorphous SiO₂ from interface 1: Si97, bonded to the added H, with bonds to two O, one H and one Si", "note": "With the defect in charge −1, O107 lies 2.0 Å from its own site in the clean stack; 5 bonds beyond the defect's own atoms have formed or broken, so the changes include a rearrangement of the stack.", "HSE06": -0.84, "r²SCAN": -0.83, "PBEsol": -0.77}, {"member": "interstitial H, 2.0 Å into the amorphous SiO₂ from interface 1: Si125, bonded to the added H, with bonds to three O and one H", "HSE06": -0.49, "r²SCAN": -0.45, "PBEsol": -0.43}, {"member": "interstitial H, 4.5 Å into the amorphous SiO₂ from interface 1: Si135, bonded to the added H, with bonds to four O and one H", "HSE06": -2.13, "r²SCAN": -2.08, "PBEsol": -1.99}], "agreement": {"margin": 0.1, "all methods": {"on_each_member's_sign": {"agree": 6, "disagree": 0}, "on_each_pair's_order": {"agree": 14, "disagree": 0, "too_close_to_tell": 1}}, "r²SCAN against HSE06": {"on_each_member's_sign": {"agree": 6, "disagree": 0}, "on_each_pair's_order": {"agree": 14, "disagree": 0, "too_close_to_tell": 1}, "mean_difference": 0.025, "mean_absolute_difference_as_percent_of_the_mean_size": 2.7, "mean_absolute_difference_in_changes_between_members_as_percent_of_their_mean_size": 3.5}, "PBEsol against HSE06": {"on_each_member's_sign": {"agree": 6, "disagree": 0}, "on_each_pair's_order": {"agree": 14, "disagree": 0, "too_close_to_tell": 1}, "mean_difference": 0.0933, "mean_absolute_difference_as_percent_of_the_mean_size": 9.9, "mean_absolute_difference_in_changes_between_members_as_percent_of_their_mean_size": 7.6}}}, {"quantity": "the change that the defect makes in an atom's O 1s binding energy, in eV, with the defect in charge −1", "methods_and_checks": ["XPS binding energies by ΔSCF in VASP 6.6.1, with plane waves to 420 eV and PAW potentials, in the screened hybrid HSE06, the meta-GGA r²SCAN and the GGA PBEsol, each self-consistent. A binding energy is the total energy with one core electron taken from one atom, less the ground state's, with the atoms held. The valence electrons relax about the hole. The hole is spherical and has no spin, and the other core electrons are frozen, so there are no multiplets, spin–orbit splittings, satellites or widths. The structures were relaxed beforehand in our DFT code's HSE06. The runs have the one k-point (¼, ¼, ¼). The electron leaves the cell, and the hole's periodic images are removed by this study's own solution of Komsa and Pasquarello's model, with the layers' calculated optical permittivities. That leaves a lone hole at its nearest interface, with the thick layer on each side going on for ever, and with any layer of under 8.5 Å between them as it is. No layer has free carriers. The defect has the lowest form that a search found near its site, from starts that were built by rule or proposed by learned potentials. It's named as it was built, and its bonds show what it became. Only a few of the added and near atoms have a hole. Most near ones were picked for a bond to an added atom or for the largest change of their potential in our DFT code, so they aren't typical. Each charge has the spin that a search for lower electronic states found in our DFT code, and keeps it with the hole. Of the charges that stayed at the defect, those given are up to three that HSE06 has lowest as the Fermi level crosses the gap of Si₀.₅Ge₀.₅, with the one at its top, and the neutral one of a bare O vacancy. None under −4 was tried, and those over +4 only for some impurities and added protons. The defect's own images are removed by that model too, with static permittivities, and its cell is lined up with the clean stack at the far atoms. Each binding energy is calculated as a difference from the same line in a gas, and put on an absolute scale by the measured O 1s at 539.9 eV in H₂O (as given in Huang, J. Chem. Theory Comput., 20, 7990, 2024). A shift uses no measured value. The valence edge of Si₀.₅Ge₀.₅ is its bulk's, at the layer's middle in the clean stack, in each functional's own bands, and a crystal's includes spin–orbit coupling. Its distance from this cell's last filled level is our DFT code's, with r²SCAN's for PBEsol. A measurement from the Fermi level is higher by that level's height over the edge. Against measurements, this study's HSE06 values (r²SCAN's at metals) were off on average by 0.32 eV (28.4%) in 55 shifts of atoms at interfaces or defects (with the right sign in 50 of the 51 of 0.3 eV or more), 0.33 eV (12.1%) in 16 shifts between layers (with the right sign in 16 of the 16 of 0.3 eV or more) and 0.42 eV (42% of a typical shift of 1 eV) in 38 lines counted from another element's or from a metal's Fermi level. Our marks are 25% with nine right signs in ten for each of the first two groups, and 0.5 eV for the third. By those, the first misses. Without GeO₂'s values, whose miss led us to change Ge's PAW file, the first group was 0.29 eV (26.6%) off, and the first misses. 49 more measured values have no calculated one. A measured peak's assignment to a bonding is itself often inferred, and some were measured on another shell, as Ga's and Ge's 3d. Of the shifts in the first two groups, O's 12 were 0.50 eV (32.1%) off. As a test of the frozen core, HSE06's shifts between gas molecules were set against all-electron ΔSCF in PySCF: O 1s was, on average over 15 shifts, 0.02 eV (1%) off. Each value is one atom's, in one small model, and atoms of one bonding differ by a few tenths of an eV in a glass. The core is frozen but for the hole."], "members": [{"member": "interstitial H, 3.3 Å into the Si₀.₅Ge₀.₅ from interface 1: O107, 3.4 Å from the defect's centre, with bonds to two Si", "HSE06": -1.12, "r²SCAN": -1.07, "PBEsol": -0.96}, {"member": "interstitial H, 1.0 Å into the amorphous SiO₂ from interface 1: O107, 2.5 Å from the defect's centre, with bonds to two Si", "note": "With the defect in charge −1, O107 lies 2.0 Å from its own site in the clean stack; 5 bonds beyond the defect's own atoms have formed or broken, so the changes include a rearrangement of the stack.", "HSE06": -0.42, "r²SCAN": -0.39, "PBEsol": -0.35}, {"member": "interstitial H, 2.0 Å into the amorphous SiO₂ from interface 1: O201, 2.4 Å from the defect's centre, with bonds to two Si", "HSE06": -0.68, "r²SCAN": -0.68, "PBEsol": -0.6}, {"member": "interstitial H, 4.5 Å into the amorphous SiO₂ from interface 1: O169, 2.3 Å from the defect's centre, with bonds to two Si", "HSE06": -2.7, "r²SCAN": -2.67, "PBEsol": -2.53}, {"member": "interstitial H, 4.5 Å into the amorphous SiO₂ from interface 1: O198, 3.0 Å from the defect's centre, with bonds to two Si", "HSE06": -0.87, "r²SCAN": -0.85, "PBEsol": -0.8}], "agreement": {"margin": 0.1, "all methods": {"on_each_member's_sign": {"agree": 5, "disagree": 0}, "on_each_pair's_order": {"agree": 10, "disagree": 0}}, "r²SCAN against HSE06": {"on_each_member's_sign": {"agree": 5, "disagree": 0}, "on_each_pair's_order": {"agree": 10, "disagree": 0}, "mean_difference": 0.026, "mean_absolute_difference_as_percent_of_the_mean_size": 2.2, "mean_absolute_difference_in_changes_between_members_as_percent_of_their_mean_size": 2.2}, "PBEsol against HSE06": {"on_each_member's_sign": {"agree": 5, "disagree": 0}, "on_each_pair's_order": {"agree": 10, "disagree": 0}, "mean_difference": 0.11, "mean_absolute_difference_as_percent_of_the_mean_size": 9.5, "mean_absolute_difference_in_changes_between_members_as_percent_of_their_mean_size": 5.8}}}, {"quantity": "the change that the defect makes in an atom's O 1s binding energy, in eV, with the defect in charge +1", "methods_and_checks": ["XPS binding energies by ΔSCF in VASP 6.6.1, with plane waves to 420 eV and PAW potentials, in the screened hybrid HSE06, the meta-GGA r²SCAN and the GGA PBEsol, each self-consistent. A binding energy is the total energy with one core electron taken from one atom, less the ground state's, with the atoms held. The valence electrons relax about the hole. The hole is spherical and has no spin, and the other core electrons are frozen, so there are no multiplets, spin–orbit splittings, satellites or widths. The structures were relaxed beforehand in our DFT code's HSE06. The runs have the one k-point (¼, ¼, ¼). The electron leaves the cell, and the hole's periodic images are removed by this study's own solution of Komsa and Pasquarello's model, with the layers' calculated optical permittivities. That leaves a lone hole at its nearest interface, with the thick layer on each side going on for ever, and with any layer of under 8.5 Å between them as it is. No layer has free carriers. The defect has the lowest form that a search found near its site, from starts that were built by rule or proposed by learned potentials. It's named as it was built, and its bonds show what it became. Only a few of the added and near atoms have a hole. Most near ones were picked for a bond to an added atom or for the largest change of their potential in our DFT code, so they aren't typical. Each charge has the spin that a search for lower electronic states found in our DFT code, and keeps it with the hole. Of the charges that stayed at the defect, those given are up to three that HSE06 has lowest as the Fermi level crosses the gap of Si₀.₅Ge₀.₅, with the one at its top, and the neutral one of a bare O vacancy. None under −4 was tried, and those over +4 only for some impurities and added protons. The defect's own images are removed by that model too, with static permittivities, and its cell is lined up with the clean stack at the far atoms. Each binding energy is calculated as a difference from the same line in a gas, and put on an absolute scale by the measured O 1s at 539.9 eV in H₂O (as given in Huang, J. Chem. Theory Comput., 20, 7990, 2024). A shift uses no measured value. The valence edge of Si₀.₅Ge₀.₅ is its bulk's, at the layer's middle in the clean stack, in each functional's own bands, and a crystal's includes spin–orbit coupling. Its distance from this cell's last filled level is our DFT code's, with r²SCAN's for PBEsol. A measurement from the Fermi level is higher by that level's height over the edge. Against measurements, this study's HSE06 values (r²SCAN's at metals) were off on average by 0.32 eV (28.4%) in 55 shifts of atoms at interfaces or defects (with the right sign in 50 of the 51 of 0.3 eV or more), 0.33 eV (12.1%) in 16 shifts between layers (with the right sign in 16 of the 16 of 0.3 eV or more) and 0.42 eV (42% of a typical shift of 1 eV) in 38 lines counted from another element's or from a metal's Fermi level. Our marks are 25% with nine right signs in ten for each of the first two groups, and 0.5 eV for the third. By those, the first misses. Without GeO₂'s values, whose miss led us to change Ge's PAW file, the first group was 0.29 eV (26.6%) off, and the first misses. 49 more measured values have no calculated one. A measured peak's assignment to a bonding is itself often inferred, and some were measured on another shell, as Ga's and Ge's 3d. Of the shifts in the first two groups, O's 12 were 0.50 eV (32.1%) off. As a test of the frozen core, HSE06's shifts between gas molecules were set against all-electron ΔSCF in PySCF: O 1s was, on average over 15 shifts, 0.02 eV (1%) off. Each value is one atom's, in one small model, and atoms of one bonding differ by a few tenths of an eV in a glass. The core is frozen but for the hole."], "members": [{"member": "interstitial H, 1.8 Å into the Si₀.₅Ge₀.₅ from interface 1: O107, 2.6 Å from the defect's centre, with bonds to two Si", "note": "With the defect in charge +1, 5 bonds beyond the defect's own atoms have formed or broken, so the changes include a rearrangement of the stack.", "HSE06": 0.84, "r²SCAN": 0.81, "PBEsol": 0.71}, {"member": "interstitial H, 0.4 Å into the amorphous SiO₂ from interface 1: O107, 2.6 Å from the defect's centre, with bonds to three Si", "note": "With the defect in charge +1, 4 bonds beyond the defect's own atoms have formed or broken, so the changes include a rearrangement of the stack.", "HSE06": 2.14, "r²SCAN": 2.1}, {"member": "interstitial H, 4.8 Å into the amorphous SiO₂ from interface 1: O169, 5.5 Å from the defect's centre, with bonds to two Si", "HSE06": 0.53, "r²SCAN": 0.52, "PBEsol": 0.47}, {"member": "interstitial H, 4.8 Å into the amorphous SiO₂ from interface 1: O198, bonded to the added H, with bonds to two Si and one H", "HSE06": 3.15, "r²SCAN": 3.1, "PBEsol": 2.91}], "agreement": {"margin": 0.1, "all methods": {"on_each_member's_sign": {"agree": 4, "disagree": 0}, "on_each_pair's_order": {"agree": 6, "disagree": 0}}, "r²SCAN against HSE06": {"on_each_member's_sign": {"agree": 4, "disagree": 0}, "on_each_pair's_order": {"agree": 6, "disagree": 0}, "mean_difference": -0.0325, "mean_absolute_difference_as_percent_of_the_mean_size": 2.0, "mean_absolute_difference_in_changes_between_members_as_percent_of_their_mean_size": 1.4}, "PBEsol against HSE06": {"on_each_member's_sign": {"agree": 3, "disagree": 0}, "on_each_pair's_order": {"agree": 3, "disagree": 0}, "mean_difference": -0.143, "mean_absolute_difference_as_percent_of_the_mean_size": 9.5, "mean_absolute_difference_in_changes_between_members_as_percent_of_their_mean_size": 6.9}}}, {"quantity": "the change that the defect makes in an atom's O 1s binding energy, in eV, with the defect in charge 0", "methods_and_checks": ["XPS binding energies by ΔSCF in VASP 6.6.1, with plane waves to 420 eV and PAW potentials, in the screened hybrid HSE06, the meta-GGA r²SCAN and the GGA PBEsol, each self-consistent. A binding energy is the total energy with one core electron taken from one atom, less the ground state's, with the atoms held. The valence electrons relax about the hole. The hole is spherical and has no spin, and the other core electrons are frozen, so there are no multiplets, spin–orbit splittings, satellites or widths. The structures were relaxed beforehand in our DFT code's HSE06. The runs have the one k-point (¼, ¼, ¼). The electron leaves the cell, and the hole's periodic images are removed by this study's own solution of Komsa and Pasquarello's model, with the layers' calculated optical permittivities. That leaves a lone hole at its nearest interface, with the thick layer on each side going on for ever, and with any layer of under 8.5 Å between them as it is. No layer has free carriers. The defect has the lowest form that a search found near its site, from starts that were built by rule or proposed by learned potentials. It's named as it was built, and its bonds show what it became. Only a few of the added and near atoms have a hole. Most near ones were picked for a bond to an added atom or for the largest change of their potential in our DFT code, so they aren't typical. Each charge has the spin that a search for lower electronic states found in our DFT code, and keeps it with the hole. Of the charges that stayed at the defect, those given are up to three that HSE06 has lowest as the Fermi level crosses the gap of Si₀.₅Ge₀.₅, with the one at its top, and the neutral one of a bare O vacancy. None under −4 was tried, and those over +4 only for some impurities and added protons. The defect's own images are removed by that model too, with static permittivities, and its cell is lined up with the clean stack at the far atoms. Each binding energy is calculated as a difference from the same line in a gas, and put on an absolute scale by the measured O 1s at 539.9 eV in H₂O (as given in Huang, J. Chem. Theory Comput., 20, 7990, 2024). A shift uses no measured value. The valence edge of Si₀.₅Ge₀.₅ is its bulk's, at the layer's middle in the clean stack, in each functional's own bands, and a crystal's includes spin–orbit coupling. Its distance from this cell's last filled level is our DFT code's, with r²SCAN's for PBEsol. A measurement from the Fermi level is higher by that level's height over the edge. Against measurements, this study's HSE06 values (r²SCAN's at metals) were off on average by 0.32 eV (28.4%) in 55 shifts of atoms at interfaces or defects (with the right sign in 50 of the 51 of 0.3 eV or more), 0.33 eV (12.1%) in 16 shifts between layers (with the right sign in 16 of the 16 of 0.3 eV or more) and 0.42 eV (42% of a typical shift of 1 eV) in 38 lines counted from another element's or from a metal's Fermi level. Our marks are 25% with nine right signs in ten for each of the first two groups, and 0.5 eV for the third. By those, the first misses. Without GeO₂'s values, whose miss led us to change Ge's PAW file, the first group was 0.29 eV (26.6%) off, and the first misses. 49 more measured values have no calculated one. A measured peak's assignment to a bonding is itself often inferred, and some were measured on another shell, as Ga's and Ge's 3d. Of the shifts in the first two groups, O's 12 were 0.50 eV (32.1%) off. As a test of the frozen core, HSE06's shifts between gas molecules were set against all-electron ΔSCF in PySCF: O 1s was, on average over 15 shifts, 0.02 eV (1%) off. Each value is one atom's, in one small model, and atoms of one bonding differ by a few tenths of an eV in a glass. The core is frozen but for the hole."], "members": [{"member": "interstitial H, 0.6 Å into the amorphous SiO₂ from interface 1: O107, 2.5 Å from the defect's centre, with bonds to two Si", "note": "With the defect in charge 0, 5 bonds beyond the defect's own atoms have formed or broken, so the changes include a rearrangement of the stack.", "HSE06": 0.27, "r²SCAN": 0.28, "PBEsol": 0.26}, {"member": "interstitial H, 1.8 Å into the amorphous SiO₂ from interface 1: O201, 2.5 Å from the defect's centre, with bonds to two Si", "HSE06": 0.06, "r²SCAN": 0.03, "PBEsol": 0.02}], "agreement": {"margin": 0.1, "all methods": {"on_each_member's_sign": {"agree": 1, "disagree": 0, "too_close_to_tell": 1}, "on_each_pair's_order": {"agree": 1, "disagree": 0}}, "r²SCAN against HSE06": {"on_each_member's_sign": {"agree": 1, "disagree": 0, "too_close_to_tell": 1}, "on_each_pair's_order": {"agree": 1, "disagree": 0}, "mean_difference": -0.01, "mean_absolute_difference_as_percent_of_the_mean_size": 12.1, "mean_absolute_difference_in_changes_between_members_as_percent_of_their_mean_size": 19.0}, "PBEsol against HSE06": {"on_each_member's_sign": {"agree": 1, "disagree": 0, "too_close_to_tell": 1}, "on_each_pair's_order": {"agree": 1, "disagree": 0}, "mean_difference": -0.025, "mean_absolute_difference_as_percent_of_the_mean_size": 15.2, "mean_absolute_difference_in_changes_between_members_as_percent_of_their_mean_size": 14.3}}}, {"quantity": "the change that the defect makes in an atom's Si 2p binding energy, in eV, with the defect in charge 0", "methods_and_checks": ["XPS binding energies by ΔSCF in VASP 6.6.1, with plane waves to 420 eV and PAW potentials, in the screened hybrid HSE06, the meta-GGA r²SCAN and the GGA PBEsol, each self-consistent. A binding energy is the total energy with one core electron taken from one atom, less the ground state's, with the atoms held. The valence electrons relax about the hole. The hole is spherical and has no spin, and the other core electrons are frozen, so there are no multiplets, spin–orbit splittings, satellites or widths. The structures were relaxed beforehand in our DFT code's HSE06. The runs have the one k-point (¼, ¼, ¼). The electron leaves the cell, and the hole's periodic images are removed by this study's own solution of Komsa and Pasquarello's model, with the layers' calculated optical permittivities. That leaves a lone hole at its nearest interface, with the thick layer on each side going on for ever, and with any layer of under 8.5 Å between them as it is. No layer has free carriers. The defect has the lowest form that a search found near its site, from starts that were built by rule or proposed by learned potentials. It's named as it was built, and its bonds show what it became. Only a few of the added and near atoms have a hole. Most near ones were picked for a bond to an added atom or for the largest change of their potential in our DFT code, so they aren't typical. Each charge has the spin that a search for lower electronic states found in our DFT code, and keeps it with the hole. Of the charges that stayed at the defect, those given are up to three that HSE06 has lowest as the Fermi level crosses the gap of Si₀.₅Ge₀.₅, with the one at its top, and the neutral one of a bare O vacancy. None under −4 was tried, and those over +4 only for some impurities and added protons. The defect's own images are removed by that model too, with static permittivities, and its cell is lined up with the clean stack at the far atoms. Each binding energy is calculated as a difference from the same line in a gas, and put on an absolute scale by the measured Si 2p at 107.3 eV in SiH₄ (as given in Ozaki, arXiv:1607.05544, 2016). A shift uses no measured value. The valence edge of Si₀.₅Ge₀.₅ is its bulk's, at the layer's middle in the clean stack, in each functional's own bands, and a crystal's includes spin–orbit coupling. Its distance from this cell's last filled level is our DFT code's, with r²SCAN's for PBEsol. A measurement from the Fermi level is higher by that level's height over the edge. Against measurements, this study's HSE06 values (r²SCAN's at metals) were off on average by 0.32 eV (28.4%) in 55 shifts of atoms at interfaces or defects (with the right sign in 50 of the 51 of 0.3 eV or more), 0.33 eV (12.1%) in 16 shifts between layers (with the right sign in 16 of the 16 of 0.3 eV or more) and 0.42 eV (42% of a typical shift of 1 eV) in 38 lines counted from another element's or from a metal's Fermi level. Our marks are 25% with nine right signs in ten for each of the first two groups, and 0.5 eV for the third. By those, the first misses. Without GeO₂'s values, whose miss led us to change Ge's PAW file, the first group was 0.29 eV (26.6%) off, and the first misses. 49 more measured values have no calculated one. A measured peak's assignment to a bonding is itself often inferred, and some were measured on another shell, as Ga's and Ge's 3d. Of the shifts in the first two groups, Si's 36 were 0.20 eV (10.8%) off. As a test of the frozen core, HSE06's shifts between gas molecules were set against all-electron ΔSCF in PySCF: Si 2p was, on average over 5 shifts, 0.26 eV (12%) too large. Each value is one atom's, in one small model, and atoms of one bonding differ by a few tenths of an eV in a glass. The core is frozen but for the hole."], "members": [{"member": "interstitial H, 0.6 Å into the amorphous SiO₂ from interface 1: Si97, bonded to the added H, with bonds to two O, one H and one Si", "note": "With the defect in charge 0, 5 bonds beyond the defect's own atoms have formed or broken, so the changes include a rearrangement of the stack.", "HSE06": -0.26, "r²SCAN": -0.27, "PBEsol": -0.25}, {"member": "interstitial H, 1.8 Å into the amorphous SiO₂ from interface 1: Si125, bonded to the added H, with bonds to three O and one H", "HSE06": 0.17, "r²SCAN": 0.17}], "agreement": {"margin": 0.1, "all methods": {"on_each_member's_sign": {"agree": 2, "disagree": 0}, "on_each_pair's_order": {"agree": 1, "disagree": 0}}, "r²SCAN against HSE06": {"on_each_member's_sign": {"agree": 2, "disagree": 0}, "on_each_pair's_order": {"agree": 1, "disagree": 0}, "mean_difference": -0.005, "mean_absolute_difference_as_percent_of_the_mean_size": 2.3, "mean_absolute_difference_in_changes_between_members_as_percent_of_their_mean_size": 2.3}}}]}